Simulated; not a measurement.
{"formula": "Pd2Pt5Bi", "space_group": "Pbam", "property": "Bader charges", "method": {"name": "r²SCAN, with Bader's analysis of the density", "program": "our DFT code", "known_error": "In our tests on over 100 crystals, our DFT code's and VASP's mean charges of an element differed by 0.01 e in the median, and by about 0.3 e at most, in perchlorates, where our DFT code's match a calculation with all the electrons."}, "notes": ["Sites are numbered by element in the order of the structure's list, and are given only where an element's atoms differ by 0.05 e or more.", "A Bader charge is not an oxidation state: in a salt it's usually smaller, and in an alloy it also counts how the atoms share the space.", "Our own script averages the atoms' charges, and gives any maximum of the density on a bond between two like atoms of a non-metal or metalloid to those atoms.", "Electrons between the atoms, as in an electride, count as an atom's unless the density has a maximum there.", "The values leave out spin–orbit coupling."], "values": {"mean_charges_e": {"Pd": 0.05, "Pt": -0.21, "Bi": 0.96}, "charges_of_unlike_sites_e": {"Pt1": -0.25, "Pt2": -0.23, "Pt3": -0.17}, "mean_basin_volumes_Å3": {"Pd": 14.5, "Pt": 16.9, "Bi": 16.6}}, "structure": {"cell": {"a": 5.675, "b": 11.331, "c": 4.045}, "sites": [["Pd", "4g", 0.2371, 0.377, 0], ["Pt", "2b", 0, 0, 0.5], ["Pt", "4g", 0.2249, 0.1329, 0], ["Pt", "4h", 0.0228, 0.751, 0.5], ["Bi", "2d", 0, 0.5, 0.5]], "relaxed_in": "r²SCAN", "starting_structure": "a calculated one from the Alexandria database"}, "ground_state": {"method": "r²SCAN", "program": "our DFT code", "energy_above_hull_meV_per_atom": 61, "magnetic_order": "none"}, "run_times": {"this_property": ["Our DFT code, r²SCAN single point with Bader charges (16 atoms, 324 k-points): 36 s on 16 vCPUs (Intel Xeon)."]}}